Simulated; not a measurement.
{"formula": "Sr2Ti6O11N2", "space_group": "Cm", "property": "refractive index and optical absorption", "method": {"name": "r²SCAN by independent particles, moved to HSE06's gap, without excitons, local fields, phonons or spin–orbit coupling", "program": "dft", "known_error": "In our tests on 54 crystals with direct gaps over 1.2 eV, it missed the refractive index measured below the gap by 3% on average, while Abbe numbers were about a quarter too high, and absorption near the edge was often only half the measured."}, "notes": ["The onsets share the error of HSE06's gap. In our tests on 25 oxides of early transition metals to which it gave 2 to 4 eV, HSE06 missed the measured gap, mostly an edge of absorption, by 0.4 eV on average, and was usually too wide.", "The remaining notes are on the crystal's structure and ground state.", "The gap in r²SCAN is typically 20 to 30% too narrow, by our tests."], "caution": "The crystal's structure or ground state is in some doubt; see the notes after the results.", "values": {"refractive_index_at_long_wavelengths": 2.31, "electronic_permittivity": 5.34, "refractive_index_at_589_nm": 2.43, "refractive_index_at_589_nm_by_polarisation": {"at 13° from a": 2.3, "at 22° from c": 2.43, "along b": 2.55}, "birefringence_at_long_wavelengths": 0.179, "birefringence_at_589_nm": 0.251, "abbe_number": 14, "onset_of_direct_absorption_at_1_per_μm_eV": 3.11, "onset_above_band_gap_eV": 0.01, "onset_of_direct_absorption_at_10_per_μm_eV": 3.63, "direct_absorption_at_589_nm_per_μm": 0, "efficiency_of_an_ideal_solar_cell_0.5_μm_thick_by_direct_absorption_percent": 3.3}, "structure": {"cell": {"a": 14.854, "b": 3.848, "c": 9.23, "beta": 99.22}, "sites": [["Sr", "2a", 0, 0, 0], ["Sr", "2a", 0.0907, 0, 0.5389], ["Ti", "2a", 0.3032, 0, 0.9863], ["Ti", "2a", 0.3841, 0, 0.3098], ["Ti", "2a", 0.4256, 0, 0.6696], ["Ti", "2a", 0.6668, 0, 0.8524], ["Ti", "2a", 0.7202, 0, 0.1931], ["Ti", "2a", 0.7804, 0, 0.521], ["O", "2a", 0.3052, 0, 0.5201], ["O", "2a", 0.3957, 0, 0.8561], ["O", "2a", 0.4357, 0, 0.1494], ["O", "2a", 0.479, 0, 0.4711], ["O", "2a", 0.5484, 0, 0.749], ["O", "2a", 0.619, 0, 0.0438], ["O", "2a", 0.6752, 0, 0.3689], ["O", "2a", 0.7074, 0, 0.6548], ["O", "2a", 0.7969, 0, -0.0051], ["O", "2a", 0.8509, 0, 0.3321], ["O", "2a", 0.9069, 0, 0.6442], ["N", "2a", 0.1901, 0, 0.8611], ["N", "2a", 0.256, 0, 0.1792]], "relaxed_in": "r²SCAN", "starting_structure": "a calculated one from the Materials Project"}, "ground_state": {"method": "r²SCAN", "program": "dft", "energy_above_hull_meV_per_atom": 38, "magnetic_order": "none"}, "notes_on_the_results": {"notes": ["Every transition is moved up by 0.91 eV, which makes the least direct gap 3.09 eV, as in HSE06. That is also its band gap.", "The transition across r²SCAN's least direct gap, at Γ, is weak: its Kane energy 2|p|²/m is 0.11 eV, as a mean over polarisations. The first transition at that point whose mean Kane energy is 1 eV or more lies 2.21 eV higher.", "Some polarisation reaches 1 per μm at 3.09 eV, and at 3.66 eV all of them do, a spread of 0.56 eV. The first polarisation lies along b and the last at 19° from a, 90° apart.", "Up to 10 eV, the mean ε₂, smoothed by 0.1 eV, has peaks of 6.4 at 5.1 eV, 6.2 at 6.0 eV and 6.0 at 8.5 eV.", "Sunlight (AM1.5G) offers 1.4 mA/cm² above the band gap of 3.09 eV, of which a film 500 nm thick on a mirror, with no reflection at its front, absorbs 1.3. With only the radiative loss of a perfect absorber with that gap, a film's efficiency would be 3.3%.", "The remaining notes are on the crystal's structure and ground state.", "Learned potentials relaxed some other structures of this formula and put them higher, and DFT didn't calculate them, so one may still be lower."]}, "run_times": {"this_property": ["HSE06 single point with band energies (21 atoms, 48 k-points, bands at 1 k-point): 30 s on 16 vCPUs (AMD EPYC).", "r²SCAN single point with independent-particle optics (21 atoms, 81 k-points, 183 bands, k·p interpolation between the k-points): 2.0 min on 4 vCPUs (AMD EPYC).", "r²SCAN single point with independent-particle optics (21 atoms, 81 k-points, 1 k-point for the optics, 70 empty bands): 56 s on 4 vCPUs (Intel Xeon).", "Together these used 20 vCPU-minutes."]}}